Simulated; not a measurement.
{"formula": "LiTa3B8", "space_group": "P6/mmm", "property": "optical response and colour of a metal", "method": {"name": "r²SCAN", "program": "dft", "known_error": "In our tests on 21 metals, its reflectance near 633 nm missed the measured one by 4 percentage points in the median, but by 19 to 28 in copper, TiN and AuAl₂, and in an earlier test by 38 in VN."}, "notes": ["The spectrum is that of independent particles, without local fields or spin–orbit coupling. The free electrons' damping isn't calculated, but taken as 0.1 eV. The transitions between bands are smeared by 0.1 eV, and their lifetimes, which would smooth peaks and dips, are left out.", "A reflectance is a flat surface's at normal incidence, and the colour is that of its mirror reflection in daylight. They and ε are means over polarisations. The film is free-standing and has that mean ε, and the sunlight is AM1.5G. The sphere is far smaller than the wavelength, and a value for a range is a mean over photon energy.", "The lowest plasmon is taken as the first energy at which ε₁ rises through zero with an ε₂ under 2, or under 5 if that zero is sharp. The strongest peak of energy loss can lie far higher. Over 8 eV ε₁ often grazes zero, so the plasmon can be many eV wide, and another zero could have counted. Its energy hasn't been tested against measurement."], "values": {"unscreened_plasma_energy_of_free_electrons_eV": 5.72, "least_unscreened_plasma_energy_over_polarisations_eV": 2.39, "polarisation_of_plasmon_and_onset": "across c", "lowest_plasmon_eV": 23.33, "interband_onset_eV": null, "reflectance_percent": {"450 nm": 50, "550 nm": 49, "633 nm": 54, "650 nm": 57}, "permittivity_at_633_nm": {"ε1": -1.9, "ε2": 16}, "interband_ε2": {"0.5 eV": 25, "0.75 eV": 30, "1 eV": 47, "1.25 eV": 29, "1.5 eV": 23, "2 eV": 15, "3 eV": 13, "5 eV": 7.6}, "plasmonic_quality_−ε1/ε2_at_633_nm": 0.12, "colour_CIELAB": {"L*": 76, "a*": 2, "b*": -1, "C*": 3}, "sunlight_absorbed_by_an_opaque_piece_percent": 37, "daylight_through_a_10_nm_film_percent": 26, "width_of_hyperbolic_range_eV": 0.41, "absorption_of_a_small_sphere_in_water_um2_per_um3": {"400 to 700 nm": 17, "700 to 1350 nm": 4.1}, "mean_interband_ε2_from_800_to_2500_nm": 32}, "structure": {"cell": {"a": 3.06, "c": 13.603}, "sites": [["Li", "1a", 0, 0, 0], ["Ta", "1b", 0, 0, 0.5], ["Ta", "2e", 0, 0, 0.2579], ["B", "4h", "1/3", "2/3", 0.134], ["B", "4h", "1/3", "2/3", 0.3778]], "relaxed_in": "r²SCAN", "starting_structure": "a calculated one, made by putting other elements into a structure from the Materials Project or the Crystallography Open Database and relaxing it with the learned potential PET-OMat"}, "ground_state": {"method": "r²SCAN", "program": "dft", "energy_above_hull_meV_per_atom": 62, "magnetic_order": "none"}, "notes_on_the_results": {"notes": ["The free electrons' plasma energy is 5.72 eV (6.8 across c and 2.4 along c). The plasmon is given for light polarised across c, where the crystal conducts best. That polarisation's ε₁ first rises through zero at 2.13 eV, but with an ε₂ of 10 that is too damped to count as a plasmon. The lowest zero that is sharp, or has little loss, is the plasmon at 23.33 eV.", "Up to 8 eV, the mean ε₂ of the transitions between bands has a local peak of 47 at 1.0 eV. For light polarised across c, the ε₂ of the transitions between bands is already over 1 at 0.3 eV, the lowest energy that is looked at, so no onset is given. A clear window, in which it stays under 1 just above the plasmon, is looked for only where the plasmon lies under 5 eV.", "At 633 nm, by axis, ε is −4.2 + 9.5i across c and 2.7 + 28i along c. Depending on the polarisation, it reflects 53% across c and 58% along c, a contrast of 5 points.", "Between 0.5 and 5 eV, a small sphere of it in water absorbs with its most prominent peak at 2.00 eV, where its cross-section for each volume is 17 μm² per μm³ and ε is −3.0 + 9.5i for the polarisation that absorbs most. By 5 eV that cross-section has risen further, to 49. The sphere's plasmon needs ε₁ near −3.5 and a small ε₂.", "From 0.41 eV to 0.82 eV the crystal is hyperbolic: ε₁ is negative for one polarisation and positive for another, and in both larger in size than ε₂. The loss matters least at 0.52 eV, where ε is −144 + 60i across c and 40 + 22i along c. Its lower end is set by the positive ε₁, and just beyond it ε is 20 + 21i along c. Its upper end is set by the negative ε₁, and just beyond it ε is −39 + 40i across c."]}, "run_times": {"this_property": ["r²SCAN single point with independent-particle optics (12 atoms, 784 k-points, 89 bands, k·p interpolation between the k-points): 54 s on 4 vCPUs (Intel Xeon)."]}}